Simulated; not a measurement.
{"formula": "FrGaSe2", "space_group": "C2/c", "property": "spin–orbit splittings at the band edges", "method": {"name": "r²SCAN with spin–orbit coupling", "program": "dft", "known_error": "In our tests on 11 semiconductors with no atom heavier than tellurium, r²SCAN's split-off energies were typically 5% under the measured ones (in Carrier and Wei, arXiv:cond-mat/0403409), while its gaps are usually too narrow, and its spin splittings have had only one test against measurement (Sakano et al., arXiv:1205.3005)."}, "notes": ["The bands, and so the gap, were made self-consistent with spin–orbit coupling, with no atom moved.", "The crystal has an inversion, which with time reversal keeps every level twofold, so no band's spins are split.", "Coordinates of k are in the reciprocal axes of the conventional cell.", "The remaining notes are on the crystal's structure and ground state.", "Nearly all the compounds of Fr from which the hull is built are copies of like elements' compounds, so a missing competing phase is likelier than usual.", "The gap in r²SCAN+rVV10 is typically 20 to 30% too narrow, by our tests."], "values": {"r²SCAN_gap_without_the_coupling_eV": 2.93, "r²SCAN_gap_with_the_coupling_eV": 2.93, "valence_top_at": "near k = (0.06, 0, 0.07)", "conduction_bottom_at": "near k = (0.69, 0, −0.36)", "valence_spin_splitting_meV": 0, "valence_spin_splitting_coefficient_α_eV_Å": 0, "conduction_spin_splitting_meV": 0, "conduction_spin_splitting_coefficient_α_eV_Å": 0}, "structure": {"cell": {"a": 7.618, "b": 12.754, "c": 6.197, "beta": 113.83}, "sites": [["Fr", "4e", 0, 0.1417, 0.25], ["Ga", "4e", 0, 0.5022, 0.25], ["Se", "8f", 0.1845, 0.3952, 0.0954]], "relaxed_in": "r²SCAN+rVV10", "starting_structure": "a guess, made by putting other elements into another crystal's structure, with its cell estimated from like compounds, by learned potentials and a fit to DFT's volumes"}, "ground_state": {"method": "r²SCAN+rVV10", "program": "dft", "energy_above_hull_meV_per_atom": 0, "magnetic_order": "none"}, "notes_on_the_results": {"notes": ["Without the coupling, neither edge is a threefold level that lies clear of the other bands, so no split-off energy is given."]}, "run_times": {"this_property": ["r²SCAN single point, 2 runs (8 atoms): 11 s (36 k-points) and 26 s (150 k-points) on 4 vCPUs (Intel Xeon).", "r²SCAN single point with band energies (8 atoms, 36 k-points, bands at 99 k-points): 12 s on 16 vCPUs (Intel Xeon).", "r²SCAN single point with band energies, 2 runs (8 atoms, 36 k-points): 15 s (bands at 15 k-points) and 30 s (bands at 56 k-points) on 4 vCPUs (Intel Xeon).", "r²SCAN+SOC single point with band energies (8 atoms, 36 k-points, with a search for the band edges over many further k-points): 4.0 min on 16 vCPUs (AMD EPYC).", "Together these used 72 vCPU-minutes."]}}